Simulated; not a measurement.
{"formula": "Mg2Pd3Ag", "space_group": "P-3m1", "property": "relaxed structure and formation energy", "method": {"name": "r²SCAN", "program": "dft", "known_error": "On alloys and other crystals with few anions or none in our tests, it missed measured formation enthalpies by 0.05 eV per atom and volumes by 1.5% on average. Its competing phases and elements may have used any of our builds. Put on one zero, their energies agreed within 0.13 meV per atom in nine of ten, but about one magnetic run in fifty ended in another state."}, "notes": ["A learned potential took the relaxation's first steps, and DFT finished it. No distortion of lower symmetry was looked for, except any that an order of spins or orbitals brings, so the crystal may be unstable against one.", "The hull is built from a list of measured and predicted phases of these elements, in the same method. Most of those were relaxed by a learned potential and then loosely by DFT, which in a few left the potential's cell as it was.", "In our tests the cohesive energies of 22 transition metals missed by 0.4 eV per atom on average, and a compound carries its elements' errors in proportion.", "The states at the Fermi level are averaged over about 0.1 eV.", "A label such as Pd1 counts that element's sites, in the structure's order.", "The formation energy is relative to hcp Mg, fcc Pd (ferromagnetic in r²SCAN, unlike the real metal; the moments lower that metal by about 10 meV per Pd atom) and fcc Ag."], "caution": "Some of these results are doubtful; see the notes after them.", "values": {"formation_energy_eV_per_atom": -0.542, "energy_above_hull_meV_per_atom": 1, "cohesive_energy_eV_per_atom": 3.64, "band_gap_eV": 0.0, "states_at_fermi_level_per_eV_per_atom": 0.29, "unenhanced_sommerfeld_coefficient_mJ_per_K2_per_mol_of_atoms": 0.69, "density_g_per_cm3": 8.37, "volume_Å3_per_atom": 15.73, "magnetic_order": "none", "dimensions_of_bonding": 3, "is_polar": false, "nearest_neighbours_Å": {"Mg–Pd": 2.68, "Pd–Ag": 2.74}, "neighbours": {"Mg": "8 Pd (3 at 2.68, 1 at 2.72 and 4 at 2.76 Å) and 3 Ag at 3.11 Å", "Pd1": "2 Ag at 2.74 Å, 6 Mg at 2.76 Å and 6 Pd at 3.10 Å", "Pd2": "5 Mg (3 at 2.68, 1 at 2.72 and 1 at 2.76 Å), 3 Ag at 2.77 Å and 3 Pd at 3.10 Å", "Ag": "8 Pd (2 at 2.74 and 6 at 2.77 Å) and 6 Mg at 3.11 Å"}, "shortest_distances_of_other_pairs_Å": {"Mg–Mg": 3.25}, "lowest_mixture_of_other_formulas": [{"formula": "Mg2Pd3", "space_group": "C2/m", "share_of_atoms": 0.833, "formation_energy_eV_per_atom": -0.652, "structure_is_by_analogy": true}, {"formula": "Ag", "share_of_atoms": 0.167}], "energy_above_that_mixture_meV_per_atom": 1}, "structure": {"cell": {"a": 4.458, "c": 5.483}, "sites": [["Mg", "2d", "1/3", "2/3", 0.1811], ["Pd", "1a", 0, 0, 0], ["Pd", "2d", "1/3", "2/3", 0.6846], ["Ag", "1b", 0, 0, 0.5]], "relaxed_in": "r²SCAN", "before_relaxation": {"source": "a guess, made by putting other elements into another crystal's structure, and relaxing or resizing it with learned potentials", "space_group": "P-3m1", "cell": {"a": 4.466, "c": 5.489}, "sites": [["Mg", "2d", "1/3", "2/3", 0.1824], ["Pd", "1a", 0, 0, 0], ["Pd", "2d", "1/3", "2/3", 0.6852], ["Ag", "1b", 0, 0, 0.5]]}}, "notes_on_the_results": {"notes": ["In a separate calculation of its elastic constants at 0 K, a strain lowered the structure's energy, so it came out mechanically unstable. These values are for it undistorted.", "Another structure of this formula, one from Alexandria in space group Cmmm, is level with the crystal, and has nearly the same volume.", "The relaxed crystal is itself among the listed phases, one built by analogy with a form of Mg₂Pd₃In.", "No lower state came from starting with parallel spins."]}, "run_times": {"relaxation_and_ground_state": ["The learned potential PET-MAD, first guess at the structure, which DFT may not use (6 atoms): 14 s on 4 vCPUs (AMD EPYC).", "r²SCAN single point, 5 runs (6 atoms): from 5 s (448 k-points, light settings) to 11 s (448 k-points, spin-polarised, light settings) on 4 vCPUs (AMD EPYC), summing to 41 s.", "r²SCAN relaxation (6 atoms, 525 k-points, 5 steps): 14 s on 4 vCPUs (AMD EPYC).", "r²SCAN relaxation (6 atoms, 972 k-points, 4 steps): 9 s on 16 vCPUs (AMD EPYC).", "r²SCAN single point with band energies (6 atoms, 525 k-points, bands at 231 k-points): 16 s on 4 vCPUs (AMD EPYC).", "Together these used 8.1 vCPU-minutes."]}}